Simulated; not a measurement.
{"formula": "LiRhO2", "space_group": "R-3m", "property": "Seebeck coefficient against doping and temperature", "of": {"carriers": "holes"}, "method": {"name": "Boltzmann equation at a constant relaxation time, on HSE06's bands with spin–orbit coupling, as our own script fitted them to its levels and r²SCAN's", "program": "The DFT code and BoltzTraP2 26.3.1", "known_error": "In our only tests with gaps over 1 eV in r²SCAN, on three oxides and TiCoSb, whose gaps reach 2.2 eV, it fell short of all 14 measured coefficients, typically by a third."}, "notes": ["BoltzTraP2 interpolated the bands from 302 k-points that symmetry leaves distinct, and misses further points near the edges by about 1 meV.", "Each mass is that of one parabolic band with as many holes and the same conductivity or Seebeck coefficient.", "The values without an axis are for grains of all orientations side by side.", "While one sign of carrier conducts, the coefficient depends on how the relaxation time changes with energy, and not on its length. The second set of values has scattering in proportion to the density of states, which in doped crystals missed measurements by more, nearly always falling short, and sometimes had the wrong sign.", "Doping only moves the Fermi level in the static crystal's bands, which is crude at 10²¹ per cm³. Phonon drag and polarons are left out, and whether the crystal can be so doped or so heated isn't calculated.", "The remaining notes are on the crystal's structure and ground state.", "In our tests on compounds of Rh, Ir, Pd, Pt or Au with oxygen or a halogen, the gap in r²SCAN was typically 30 to 50% narrower than HSE06's, which may itself be too wide."], "caution": "Some of these results are doubtful; see the notes after them.", "values": {"net_doping_per_cm3": [1e+18, 1e+19, 1e+20, 1e+21], "seebeck_coefficient_microvolt_per_K": {"300 K": [776, 578, 380, 188], "600 K": [844, 646, 447, 250], "900 K": [879, 681, 483, 285]}, "seebeck_coefficient_with_scattering_by_density_of_states_microvolt_per_K": {"300 K": [732, 533, 337, 156], "600 K": [809, 610, 412, 217], "900 K": [847, 649, 450, 253]}, "seebeck_coefficient_by_axis_microvolt_per_K": {"a": {"300 K": [777, 579, 382, 189], "600 K": [847, 648, 450, 253], "900 K": [882, 684, 486, 288]}, "c": {"300 K": [771, 572, 375, 182], "600 K": [834, 635, 437, 239], "900 K": [869, 670, 472, 274]}}, "conductivity_over_relaxation_time_1e18_per_ohm_m_s": {"300 K": [0.0093, 0.093, 0.93, 8.9], "600 K": [0.0076, 0.076, 0.75, 7.3], "900 K": [0.0061, 0.061, 0.6, 5.9]}, "conductivity_over_relaxation_time_by_axis_1e18_per_ohm_m_s": {"a": {"300 K": [0.011, 0.11, 1.1, 10], "600 K": [0.0089, 0.089, 0.88, 8.6], "900 K": [0.0072, 0.072, 0.72, 7.0]}, "c": {"300 K": [0.0065, 0.065, 0.65, 6.1], "600 K": [0.0049, 0.049, 0.49, 4.7], "900 K": [0.0038, 0.038, 0.38, 3.6]}}, "fermi_level_below_the_valence_band_top_eV": {"300 K": [-0.17, -0.11, -0.05, 0.02], "600 K": [-0.4, -0.28, -0.16, -0.03], "900 K": [-0.65, -0.47, -0.29, -0.1]}, "conductivity_mass_in_electron_masses": {"300 K": [3.0, 3.0, 3.0, 3.2], "600 K": [3.7, 3.7, 3.7, 3.9], "900 K": [4.7, 4.7, 4.7, 4.8]}, "seebeck_mass_in_electron_masses": {"300 K": [8.9, 8.9, 8.9, 8.6], "600 K": [7.5, 7.5, 7.5, 7.3], "900 K": [6.6, 6.6, 6.6, 6.5]}, "highest_power_factor_over_relaxation_time_1e10_W_per_m_K2_s": {"300 K": 31, "600 K": 46, "900 K": 48}, "doping_at_that_power_factor_per_cm3": {"300 K": 1e+21, "600 K": 1e+21, "900 K": 1e+21}, "seebeck_coefficient_at_that_power_factor_microvolt_per_K": {"300 K": 188, "600 K": 250, "900 K": 285}, "gap_of_these_bands_eV": 3.37}, "structure": {"cell": {"a": 3.04, "c": 14.09}, "sites": [["Li", "3a", 0, 0, 0], ["Rh", "3b", 0, 0, 0.5], ["O", "6c", 0, 0, 0.2434]], "relaxed_in": "r²SCAN", "starting_structure": "a calculated one from the Materials Project"}, "ground_state": {"method": "r²SCAN", "program": "dft", "energy_above_hull_meV_per_atom": 0, "magnetic_order": "none"}, "notes_on_the_results": {"notes": ["The bands are r²SCAN's, corrected by a fit to HSE06's own levels at 76 k-points. Near the edges the fit misses a point that is left out of it by about 1 meV, on average.", "The bands have a gap of 3.37 eV, against a gap of 1.86 eV in r²SCAN with spin–orbit coupling.", "Within 0.3 eV of their top, the valence bands have maxima at a point near k = (0.21, 0, 1.08) (6 valleys) and at a point near k = (0.26, 0.26, 0) (6 valleys, 0.21 eV lower). Here k is in the reciprocal axes of the conventional cell. Valleys with a barrier of under 15 meV between them count as one.", "The highest power factor is sought among the dopings of 10¹⁷ to 10²¹ per cm³ that give the coefficient the carriers' own sign, and leave the Fermi level within 0.5 eV of the gap. At 300, 600 and 900 K it is still rising at one of those limits."]}, "run_times": {"this_property": ["r²SCAN+SOC single point with band energies, 4 runs (4 atoms, 256 k-points): from 6 s (bands at 28 k-points) to 15 s (bands at 21 k-points) on 4 vCPUs, summing to 46 s.", "Gaussian-process model of a hybrid's correction to the bands, 3 runs: 1 s each on 4 vCPUs (AMD EPYC), summing to 3 s.", "HSE06+SOC single point with band energies, 2 runs (4 atoms, 196 k-points, light settings): 22 s (bands at 20 k-points) and 23 s (bands at 28 k-points) on 16 vCPUs (AMD EPYC).", "BoltzTraP2, band interpolation and Boltzmann transport (4 atoms, 5 bands, 302 irreducible k-points): 6 s on 4 vCPUs (AMD EPYC).", "BoltzTraP2, band interpolation and search for valleys (4 atoms, 5 bands, 302 irreducible k-points): 3 s on 4 vCPUs (AMD EPYC).", "Together these used 16 vCPU-minutes."]}}